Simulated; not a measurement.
{"formula": "Cu2ZrSn2S5", "space_group": "C2/m", "property": "band gap", "method": {"name": "HSE06, without phonons or spin–orbit coupling, but for the values that name the coupling", "program": "dft", "known_error": "In our tests on nine compounds of Cu with an early transition metal, HSE06 was usually too wide, by 0.3 eV on average, and in two such oxides of Ag it was within 0.25."}, "notes": ["HSE06's band edges were sought on its k-mesh, at points where the ground state's bands lie at or near their edges, and where its own levels pointed to a narrower gap. So a place that symmetry doesn't fix is usually taken from those bands, and is only rough.", "The change that spin–orbit coupling makes to the gap is from HSE06 made self-consistent with it.", "Coordinates of k are in the reciprocal axes of the conventional cell."], "values": {"band_gap_eV": 0.73, "gap_type": "indirect", "valence_top_at": "zone-boundary point k = (1, 0, 0)", "conduction_bottom_at": "near k = (0, 0.48, 0)", "least_direct_gap_eV": 1.19, "least_direct_gap_at": "zone-boundary point k = (1, 0, 0)", "band_gap_with_spin_orbit_eV": 0.7, "least_direct_gap_with_spin_orbit_eV": 1.18}, "structure": {"cell": {"a": 13.517, "b": 3.817, "c": 9.175, "beta": 119.58}, "sites": [["Cu", "4i", 0.4596, 0, 0.7171], ["Zr", "2a", 0, 0, 0], ["Sn", "4i", 0.1786, 0, 0.6498], ["S", "2d", 0, 0.5, 0.5], ["S", "4i", 0.152, 0, 0.3252], ["S", "4i", 0.3819, 0, 0.0329]], "relaxed_in": "r²SCAN", "starting_structure": "a calculated one, made by putting other elements into a structure from the Materials Project or the Crystallography Open Database and relaxing it with the learned potential PET-OMat"}, "ground_state": {"method": "r²SCAN", "program": "dft", "energy_above_hull_meV_per_atom": 52, "band_gap_eV": 0.36, "band_gap_with_spin_orbit_eV": 0.34, "magnetic_order": "none"}, "run_times": {"this_property": ["HSE06 single point with band energies, 2 runs (10 atoms): 11 s (24 k-points, bands at 1 k-point) and 63 s (81 k-points, bands at 7 k-points) on 16 vCPUs.", "HSE06 single point (10 atoms, 81 k-points): 68 s on 16 vCPUs (AMD EPYC).", "HSE06+SOC single point with band energies (10 atoms, 24 k-points, bands at 1 k-point): 1.9 min on 16 vCPUs (AMD EPYC).", "Together these used 69 vCPU-minutes."]}}